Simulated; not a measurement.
{"subject": "a clean grain boundary", "material": "Rh (fcc)", "boundary": "Σ7 (321)[-111] symmetric tilt boundary", "method": "Plane-wave PAW DFT in our DFT code, at 0 K, without vibrations or spin–orbit coupling. The cell is a periodic bicrystal of 48 atoms, with two equivalent boundaries about 12 Å apart. r²SCAN relaxed its atoms (to 0.01 eV/Å, from a shaken start in place of the program's test for saddles) and its third vector, with the other two held at r²SCAN's bulk lattice. The boundary's energy is the bicrystal's excess over the perfect crystal, on the same k-points in the plane. The work of separation is the energy to part one boundary into two faces in the same repeat, so it has no plastic work and no larger reconstruction. The faces are as the cut leaves them, and may keep part of the boundary. r²SCAN relaxed the faces on a coarser mesh, and their energy is on the bicrystal's. The values in PBEsol and RPBE are single points on r²SCAN's structures, scaled evenly to each method's own bulk volume. The bicrystal's mesh has 120 k-points, a Gaussian smearing of 0.15 eV is extrapolated to none, and the smooth cutoff's middle is 450 eV in r²SCAN, 450 eV in PBEsol and 450 eV in RPBE. The search for lower electronic states was on for these energies.", "search": "Potentials only proposed the structures. 1,778 trials, many with annealing, varied the grains' slide and the boundary's number of atoms, in repeats of up to 3 coincidence cells. Most ran on the learned potential NEP89, and the learned potential PET-MAD ranked the best. The first two searches, which were independent, ended on the same energy. r²SCAN relaxed 4 candidates, and this is the lowest that ended soundly, or the simplest within 0.003 J/m² plus 0.7% of it. The cut is the weakest that the potential found among 32 flat and wavy ones.", "lab_check": "This sort missed its lab check, of clean boundaries in metals. The median of three of our higher-energy boundaries stood for a polycrystal. The energies were measured hot, and ours are at 0 K. Works of separation are unchecked.", "our_tests": "These are of samples from all our crystals. Of 62 boundaries searched again, about three times as long and from other seeds, 4 fell by 3 to 5% in energy and no other by over 1%. In 30, grains 1.7 times as thick changed the energy by 1.3% on average (at most 6.5%), and the excess volume by 0.03 Å (10% of its mean). Relaxing 13 again, with no symmetry and the program's own tolerances and test for saddles, left 12 within 0.5%, while one grain of the other transformed. On six, VASP's r²SCAN was within 3% of our DFT code's in the work of separation, and in the energy within 4%, or 0.003 J/m² for a twin of 0.02.", "geometry": {"relation": "The upper grain is the lower one turned by 180° about the boundary's normal.", "disorientation_deg": 38.2, "lower_grain's_directions": {"x": "[-111]", "y": "[1-45]"}, "r²SCAN_lattice_constants_A": [3.801, 3.801, 3.801], "in_series": ["symmetric tilt about [-111], at 38.2° (the tilt angle, which is 0° on (110))", "symmetric tilt about [11-2], at 135.6° (the tilt angle, which is 0° on (1-10))"]}, "boundary_energy_J_m2": {"r²SCAN": 1.348, "PBEsol": 1.522, "RPBE": 1.233}, "work_of_separation_J_m2": {"r²SCAN": 4.01, "PBEsol": 4.34, "RPBE": 3.15}, "agreement": "The methods agree on the sign of the boundary's energy, and span 21% of r²SCAN's value. The methods agree on the sign of the work of separation, and span 30% of r²SCAN's value.", "r²SCAN_form": {"about": "A bond joins atoms within 3.24 Å. An atom is disturbed if its nearest shells, of twelve or more atoms, lie, as a root mean square, over a tenth of the shortest bond from their places in either grain. A hole's radius is the distance from its middle to the nearest nucleus. Counts are for one boundary.", "excess_volume_A3_per_A2": 0.25, "repeat_in_coincidence_cells": 1, "repeat's_area_A2": 27.0, "the_boundary's_plane_is": "a glide plane", "disturbed_atoms_per_nm2": 37.0, "net_bonds_missing_per_nm2": 22.2, "bonds_cut_in_separation_per_nm2": 37.0, "shortest_distances_A": {"bicrystal": {"Rh–Rh": 2.48}, "bulk": {"Rh–Rh": 2.69}}, "roomiest_hole's_radius_A": {"bicrystal": 2.13, "bulk": 1.9}}, "r²SCAN_sites": {"about": "The 5 most disturbed of the boundary's unlike sites, and then the bulk's.", "columns": ["element", "height_over_the_boundary_A", "in_each_repeat", "bonds", "shortest_bond_A", "mean_bond_A", "voronoi_volume_A3", "bader_charge_e"], "rows": [["Rh", 0.52, 2, 9, 2.48, 2.58, 14.0, -0.02], ["Rh", 0.85, 2, 11, 2.48, 2.73, 14.9, 0.02], ["Rh", 1.38, 2, 11, 2.55, 2.69, 14.5, -0.03], ["Rh", 1.9, 2, 12, 2.63, 2.74, 14.5, 0.0], ["Rh", 2.43, 2, 11, 2.59, 2.67, 14.2, 0.0], ["Rh", "bulk", null, 12, 2.69, 2.69, 13.7, 0.0]]}, "r²SCAN_other_forms": [{"repeat_in_coincidence_cells": 1, "boundary_energy_J_m2": 1.615, "excess_volume_A3_per_A2": 0.37}], "r²SCAN_structure": {"about": "The relaxed bicrystal, in Cartesian Å. One boundary lies at z = 12.44, and the other at about 0.", "cell": [[4.389, 4.105, 0.0], [-2.194, 4.105, 0.0], [0.0, 0.0, 24.875]], "atoms": ["Rh 2.66 3.67 0.52", "Rh 0.66 5.29 0.85", "Rh 0.54 2.43 1.38", "Rh -1.68 3.95 1.90", "Rh 2.75 5.44 2.43", "Rh 2.74 2.77 2.95", "Rh 0.54 4.24 3.41", "Rh 0.55 1.61 3.94", "Rh -1.64 3.08 4.44", "Rh 2.75 4.54 4.97", "Rh 0.55 6.00 5.47", "Rh 0.54 3.36 5.95", "Rh 0.55 0.74 6.49", "Rh 2.74 6.32 6.97", "Rh 2.74 3.67 7.47", "Rh 0.55 5.13 8.00", "Rh 0.55 2.49 8.50", "Rh -1.63 3.97 9.03", "Rh 2.75 5.44 9.49", "Rh 2.74 2.77 10.01", "Rh 0.58 4.26 10.54", "Rh 0.56 1.68 11.06", "Rh 2.64 7.03 11.59", "Rh 2.82 4.54 11.91", "Rh -0.47 4.54 12.96", "Rh 1.54 2.92 13.28", "Rh 1.66 5.78 13.82", "Rh 3.87 4.26 14.34", "Rh -0.55 2.77 14.86", "Rh -0.54 5.44 15.38", "Rh 1.66 3.97 15.85", "Rh 1.65 6.60 16.37", "Rh 3.84 5.13 16.88", "Rh -0.55 3.67 17.40", "Rh 1.64 2.21 17.90", "Rh 1.65 4.85 18.39", "Rh 1.64 7.47 18.93", "Rh -0.55 1.89 19.41", "Rh -0.54 4.54 19.91", "Rh 1.65 3.08 20.43", "Rh 1.65 5.72 20.94", "Rh 3.83 4.24 21.47", "Rh -0.56 2.77 21.93", "Rh -0.54 5.44 22.45", "Rh 1.61 3.95 22.97", "Rh 1.64 6.53 23.50", "Rh -0.44 1.18 24.03", "Rh -0.63 3.67 24.35"]}, "notes_on_the_results": {"doubts": ["In r²SCAN the cleaved cell is spin-polarised."]}, "run_times": ["search for the boundary's low forms, on the learned potential NEP89 (in LAMMPS) and the learned potential PET-MAD, 2 runs: 455 to 521 s each on 16 vCPUs (AMD EPYC, Intel Xeon).", "r²SCAN relaxation of the bulk, in our DFT code (1 atoms): 15 s on 16 vCPUs (AMD EPYC).", "r²SCAN relaxation of one form of the boundary, with single points of it and of the perfect crystal, in our DFT code, 4 runs (48 atoms): 150 to 191 s each on 16 vCPUs (AMD EPYC).", "search for the boundary's lowest vacancy and self-interstitial, on the search's potentials (144 atoms): 119 s on 16 vCPUs (AMD EPYC).", "r²SCAN relaxation of the boundary's supercell, in our DFT code, 2 runs (144 atoms): 50 to 164 s each on 16 vCPUs (AMD EPYC).", "search for the weakest cut, on the learned potential PET-MAD (48 atoms): 49 s on 16 vCPUs (AMD EPYC).", "r²SCAN relaxation and single point of the cleaved cell, in our DFT code (48 atoms): 4,506 s on 16 vCPUs (AMD EPYC).", "r²SCAN single points of the bicrystal and the perfect crystal, in our DFT code, 2 runs (48 atoms): 283 to 372 s each on 16 vCPUs (AMD EPYC).", "PBEsol relaxation of the bulk, in our DFT code (1 atoms): 12 s on 16 vCPUs (AMD EPYC).", "PBEsol single points of the bicrystal and the perfect crystal, in our DFT code (48 atoms): 140 s on 16 vCPUs (AMD EPYC).", "PBEsol single point of the cleaved cell, in our DFT code (48 atoms): 313 s on 16 vCPUs (AMD EPYC).", "RPBE relaxation of the bulk, in our DFT code (1 atoms): 13 s on 16 vCPUs (AMD EPYC).", "RPBE single points of the bicrystal and the perfect crystal, in our DFT code (48 atoms): 158 s on 16 vCPUs (AMD EPYC).", "RPBE single point of the cleaved cell, in our DFT code (48 atoms): 337 s on 16 vCPUs (AMD EPYC)."]}